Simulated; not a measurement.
{"formula": "K2SnCl2F4", "space_group": "I4/mmm", "property": "effective masses", "method": {"name": "r²SCAN without spin–orbit coupling or phonons, as the bare bands' conductivity masses, averaged over each edge's carriers at 300 K", "program": "The DFT code and BoltzTraP2 26.3.1", "known_error": "We have no test on bands as narrow as its holes', whose masses depend strongly on the functional, and whose real carriers often hop as small polarons, while in our tests the electrons' masses of 12 semiconductors were 8% off HSE06's."}, "notes": ["A carrier's mass is the harmonic mean over directions.", "The distance to the next band is the least at one k-point, among the states within 0.1 eV of the edge.", "Spin–orbit coupling on its heavy atoms can change the masses markedly.", "Spin–orbit coupling splits a degenerate valence top, and can make the holes' density-of-states mass lighter.", "Coordinates of k are in the reciprocal axes of the conventional cell.", "The remaining notes are on the crystal's structure and ground state.", "The gap of a halide in r²SCAN is typically 25 to 35% too narrow, by our tests."], "values": {"electron_mass_mₑ": 0.7, "electron_masses_by_direction_mₑ": {"in the ab plane": 0.89, "along c": 0.49}, "electron_density_of_states_mass_mₑ": 0.71, "effective_density_of_conduction_states_at_300_K_per_cm3": 1.5e+19, "conduction_bottom_at": "Γ", "distance_to_the_next_conduction_band_eV": 2.49, "hole_mass_mₑ": 11, "hole_masses_by_direction_mₑ": {"in the ab plane": 20, "along c": 5.8}, "hole_density_of_states_mass_mₑ": 18, "effective_density_of_valence_states_at_300_K_per_cm3": 1.9e+21, "valence_top_at": "zone-boundary point k = (0, 0, 1)", "distance_to_the_next_valence_band_eV": 0.0}, "structure": {"cell": {"a": 6.935, "c": 8.701}, "sites": [["K", "4d", 0, 0.5, 0.25], ["Sn", "2a", 0, 0, 0], ["Cl", "4e", 0, 0, 0.2789], ["F", "8i", 0.2852, 0, 0]], "relaxed_in": "r²SCAN", "starting_structure": "a calculated one, made by putting other elements into a structure from the Materials Project or the Crystallography Open Database and relaxing it with the learned potential PET-OMat"}, "ground_state": {"method": "r²SCAN", "program": "dft", "energy_above_hull_meV_per_atom": 0, "magnetic_order": "none"}, "notes_on_the_results": {"notes": ["Two bands meet at the valence top, to within 5 meV."]}, "run_times": {"this_property": ["r²SCAN single point with band energies, 2 runs (9 atoms, 75 k-points): 11 s (bands at 40 k-points) and 11 s (bands at 61 k-points) on 4 vCPUs (Intel Xeon).", "r²SCAN single point with band energies, 3 runs (9 atoms, 75 k-points): from 8 s (bands at 320 k-points) to 10 s (bands at 195 k-points) on 16 vCPUs (AMD EPYC), summing to 26 s.", "BoltzTraP2, band interpolation and Boltzmann transport (9 atoms, 6 bands, 256 irreducible k-points): 7 s on 4 vCPUs (Intel Xeon).", "Together these used 8.9 vCPU-minutes."]}}